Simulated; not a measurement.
{"formula": "Ca3Mn2O8", "space_group": "R-3m", "property": "band gap and magnetic moments under pressure", "method": {"name": "r²SCAN+U (U = 1.7 eV on Mn), from cells of slightly less and more volume with the shape and atoms relaxed, at 0 K", "program": "dft", "known_error": "In our tests of r²SCAN on nine mostly stiff crystals without moments, the gap's dE/d ln V was on average 1.0 eV from the measured one and its dE/dP 7 meV per GPa, though a soft crystal's error per GPa can be many times that, and those tests say nothing of a magnet's slopes."}, "notes": ["The remaining notes are on the crystal's structure and ground state.", "In our tests on oxides, the gap in r²SCAN with a U missed measured ones by 0.5 eV on average, and was about as often too wide as too narrow.", "r²SCAN+U can choose the wrong magnetic order, or give one to a crystal that really has none."], "caution": "Some of these results are doubtful; see the notes after them.", "structure": {"cell": {"a": 5.417, "c": 18.998}, "sites": [["Ca", "3a", 0, 0, 0], ["Ca", "6c", 0, 0, 0.2001], ["Mn", "6c", 0, 0, 0.4047], ["O", "6c", 0, 0, 0.3173], ["O", "18h", 0.1635, 0.8365, 0.1011]], "relaxed_in": "r²SCAN+U (U = 1.7 eV on Mn)", "starting_structure": "a guess, made by putting other elements into another crystal's structure, and relaxing or resizing it with learned potentials"}, "values": {"gap_slope_with_pressure_meV_per_GPa": null, "gap_slope_with_log_volume_eV": null, "least_direct_gap_slope_with_log_volume_eV": null, "log_moment_slope_with_log_volume": null, "hydrostatic_bulk_modulus_GPa": null}, "ground_state": {"method": "r²SCAN+U", "program": "dft", "energy_above_hull_meV_per_atom": 102, "band_gap_eV": 2.13, "magnetic_order": "antiferromagnetic"}, "notes_on_the_results": {"notes": ["Under pressure the cell has a strain that costs next to nothing, so no slope is given.", "A small strain leads to a lower energy, so the structure may be unstable, and these results are for it with its symmetry kept."]}, "run_times": {"this_property": ["r²SCAN+U relaxation in a fixed cell, 5 runs (26 atoms, 120 k-points, spin-polarised): from 30 s (3 steps) to 52 s (5 steps) on 16 vCPUs (AMD EPYC), summing to 3.6 min."]}}